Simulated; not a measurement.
{"formula": "Cu3Si", "space_group": "Pmm2", "property": "relaxed structure and formation energy", "method": {"name": "r²SCAN", "program": "dft", "known_error": "On alloys and other crystals with few anions or none in our tests, it missed measured formation enthalpies by 0.05 eV per atom and volumes by 1.5% on average. Its competing phases and elements may have used any of our builds. Put on one zero, their energies agreed within 0.13 meV per atom in nine of ten, but about one magnetic run in fifty ended in another state."}, "notes": ["A learned potential took the relaxation's first steps, and DFT finished it. No distortion of lower symmetry was looked for, except any that an order of spins or orbitals brings, so the crystal may be unstable against one.", "The hull is built from a list of measured and predicted phases of these elements, in the same method. Most of those were relaxed by a learned potential and then loosely by DFT, which in a few left the potential's cell as it was.", "In our tests the cohesive energies of 22 transition metals missed by 0.4 eV per atom on average, and a compound carries its elements' errors in proportion.", "The states at the Fermi level are averaged over about 0.1 eV.", "A label such as Cu1 counts that element's sites, in the structure's order.", "The formation energy is relative to fcc Cu and diamond Si."], "structure": {"cell": {"a": 2.647, "b": 4.039, "c": 4.375}, "sites": [["Cu", "1a", 0, 0, 0], ["Cu", "1b", 0, 0.5, 0.3393], ["Cu", "1c", 0.5, 0, 0.5089], ["Si", "1d", 0.5, 0.5, 0.8409]], "relaxed_in": "r²SCAN", "before_relaxation": {"source": "a calculated one from the Alexandria database", "space_group": "Pmm2", "cell": {"a": 2.665, "b": 4.099, "c": 4.443}, "sites": [["Cu", "1a", 0, 0, 0], ["Cu", "1b", 0, 0.5, 0.3357], ["Cu", "1c", 0.5, 0, 0.5078], ["Si", "1d", 0.5, 0.5, 0.8361]]}}, "values": {"formation_energy_eV_per_atom": 0.0, "energy_above_hull_meV_per_atom": 75, "cohesive_energy_eV_per_atom": 4.09, "band_gap_eV": 0.0, "states_at_fermi_level_per_eV_per_atom": 0.26, "unenhanced_sommerfeld_coefficient_mJ_per_K2_per_mol_of_atoms": 0.6, "density_g_per_cm3": 7.76, "volume_Å3_per_atom": 11.69, "magnetic_order": "none", "dimensions_of_bonding": 3, "is_polar": true, "nearest_neighbours_Å": {"Cu–Si": 2.49, "Cu–Cu": 2.51}, "neighbours": {"Cu1": "8 Cu at 2.51 to 2.65 Å and 4 Si at 2.51 Å [anticuboctahedron]", "Cu2": "8 Cu (2 at 2.51, 4 at 2.53 and 2 at 2.65 Å) and 4 Si (2 at 2.55 and 2 at 2.56 Å) [anticuboctahedron]", "Cu3": "2 Si at 2.49 Å and 10 Cu at 2.52 to 2.65 Å [anticuboctahedron]", "Si": "10 Cu at 2.49 to 2.56 Å and 2 Si at 2.65 Å [anticuboctahedron]"}, "lowest_mixture_of_other_formulas": [{"formula": "Cu4Si", "space_group": "P2_13", "share_of_atoms": 0.938, "formation_energy_eV_per_atom": -0.081, "structure_is_from": "our own calculations"}, {"formula": "Si", "share_of_atoms": 0.062}], "energy_above_that_mixture_meV_per_atom": 75}, "measured": ["Measured on Cu3Si (phase not stated): formation enthalpy -13.6 kJ/mol."], "notes_on_the_results": {"notes": ["Another structure of this formula, one built by analogy in space group Pmmn, lies 63 meV per atom below the crystal. That structure has a formation energy of −0.063 eV per atom and 11.6 Å³ per atom, and is listed with 8 atoms in its primitive cell. On its own mesh of k-points, that structure's gap is zero in r²SCAN.", "No lower state came from starting with parallel spins."]}, "run_times": {"relaxation_and_ground_state": ["The learned potential PET-MAD, first guess at the structure, which DFT may not use (4 atoms): 15 s on 4 vCPUs (AMD EPYC).", "r²SCAN single point, 4 runs (4 atoms): from 7 s (180 k-points, spin-polarised) to 13 s (700 k-points, spin-polarised, light settings) on 4 vCPUs (AMD EPYC), summing to 39 s.", "r²SCAN relaxation (4 atoms, 840 k-points, 6 steps): 13 s on 4 vCPUs (AMD EPYC).", "r²SCAN relaxation (4 atoms, 4,356 k-points, 7 steps): 19 s on 16 vCPUs (AMD EPYC).", "r²SCAN single point with band energies (4 atoms, 924 k-points, bands at 686 k-points): 18 s on 4 vCPUs (AMD EPYC).", "Together these used 11 vCPU-minutes."]}}